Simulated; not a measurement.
{"title": "Au dissolved in Ti₅Si₃", "series": ["Au in silicides, between the sites", "Au in silicides, on a metal's site", "Au in silicides, on a non-metal's site", "Guests in Ti₅Si₃, between the sites", "Guests in Ti₅Si₃, on the Si site", "Guests in Ti₅Si₃, on the Ti site"], "method": "Plane-wave PAW DFT in our DFT code, in a neutral periodic cell of the ideal crystal, of fixed size, at 0 K, with no zero-point energy or spin–orbit coupling. The learned potential PET-OMat-S 1.0 proposed starting structures, and gives none of the values. r²SCAN relaxed them with quicker settings: a 2×2×2 k-mesh, a smearing of 0.2 eV, coarser grids, larger cores for a host's late metals, and plane waves that fade out around 390 eV. r²SCAN's energies are single points at those structures, on a 5×5×5 mesh (interpolated from a coarser one) with that cutoff at 450 eV and a search for lower electronic and magnetic states, and are extrapolated from a smearing of 0.1 eV to none. PBEsol, RPBE and optB86b-vdW gave single points on the coarse mesh, with spin only where r²SCAN has moments and with those structures stretched to each one's own lattice, and take r²SCAN's correction for the mesh.", "definitions": "A solution energy is that of putting one guest atom in the crystal, and is positive where that costs energy. The guest comes from face-centred cubic Au. A removed host atom goes to a reservoir at either of two limits. Each is where the host meets that pure element (hexagonal close-packed Ti; diamond-cubic Si) or, if that comes first, where the other element's vacancies cost nothing. Each method has its own limits, which are named as in r²SCAN. These are outer bounds, which ignore antisites, the host's other compounds and any that the guest would form. A relaxation volume is by how much the defect would swell the crystal at a fixed shape (which the bulk modulus also assumes), from the cell's pressure. The strain energy is roughly what that swelling would take off the solution energy, and hasn't been taken off. A route's highest saddle includes the making of any vacancy, and so is its activation energy in equilibrium, along its easiest direction. Routes and sites that aren't listed aren't compared, and may be lower.", "known_errors": "These solution energies haven't been checked against measurements. Interstitials' barriers in compounds haven't been checked against measurements. In compounds, activation energies were on average 51% off the measured ones, and 9 of 10 were too high. That misses our mark for the values. In tests, a final mesh 1.6 times as dense moved 9 solution energies by 0.03 eV on average (0.9% of their size, and 0.06 eV at most). Cells of twice the size moved 15 solution energies by 0.05 eV on average (1.4% of their size, and 0.19 eV at most). VASP in our DFT code's place moved 9 solution energies by 0.01 eV on average (0.3% of their size, and 0.03 eV at most).", "host": {"name": "Ti₅Si₃", "structure": "Mn₅Si₃ type", "space_group": "P6_3/mcm (193)", "r²SCAN lattice constants, Å": [7.444, 7.444, 5.113], "r²SCAN bulk modulus, GPa": 148, "supercell": "144 sites, at least 12.89 Å from their images", "formation energy, eV per atom": {"r²SCAN": -0.81, "PBEsol": -0.84, "RPBE": -0.75, "optB86b-vdW": -0.78}, "r²SCAN chemical potentials, in eV from the pure elements'": {"Ti-rich": {"Ti": 0.0, "Si": -2.17}, "Si-rich": {"Ti": -1.3, "Si": 0.0}}}, "sites": {"on the Ti site": {"solution energy, eV": {"against pure Ti": {"r²SCAN": 1.46, "PBEsol": 1.22, "RPBE": 1.27, "optB86b-vdW": 1.23}, "Ti-rich": {"r²SCAN": 1.46, "PBEsol": 1.22, "RPBE": 1.27, "optB86b-vdW": 1.23}, "Si-rich": {"r²SCAN": 0.16, "PBEsol": -0.12, "RPBE": 0.07, "optB86b-vdW": -0.01}}, "agreement": "r²SCAN, PBEsol, RPBE and optB86b-vdW put its value against pure Ti from 1.22 to 1.46 eV, a spread of 16% of r²SCAN's value.", "in r²SCAN": {"guest's nearest atoms' distances, Å": {"Si": [2.55, 2.56, 2.95, 3.01, 3.01], "Ti": [3.04, 3.04, 3.12, 3.12, 3.12, 3.12, 3.2, 3.2, 3.2, 3.2]}, "guest's moment, μB": 0.0, "relaxation volume, Å³": -0.4, "those distances in the perfect crystal, Å": {"Si": [2.56, 2.56, 2.66, 2.77, 2.77], "Ti": [3.12, 3.12, 3.12, 3.12, 3.16, 3.16, 3.16, 3.16, 3.23, 3.23]}, "guest's distance from the site, Å": 0.19, "largest move of a host atom, Å": 0.17, "strain energy of the fixed cell, eV": 0.0, "atoms around the guest (x y z from it, Å)": "Si 2.11 1.45 0.00; Si -2.31 -1.10 0.00; Si 1.47 -2.55 0.00; Si 0.65 -1.12 -2.71; Si 0.65 -1.12 2.72; Ti 0.07 3.04 0.00; Ti -2.67 1.46 0.00; Ti 1.00 1.44 -2.58; Ti -1.75 -0.15 -2.58; Ti 1.00 1.44 2.58; Ti -1.75 -0.15 2.58; Ti 2.83 -0.73 -1.29; Ti 2.83 -0.73 1.29; Ti -0.79 -2.82 -1.29; Ti -0.79 -2.82 1.29", "each Wyckoff site's energy over the lowest, with the quicker settings, eV": [["4d", 0.62], ["6g", 0.0]]}}, "on the Si site": {"solution energy, eV": {"against pure Si": {"r²SCAN": 1.61, "PBEsol": 1.66, "RPBE": 1.55, "optB86b-vdW": 1.54}, "Ti-rich": {"r²SCAN": -0.56, "PBEsol": -0.57, "RPBE": -0.45, "optB86b-vdW": -0.53}, "Si-rich": {"r²SCAN": 1.61, "PBEsol": 1.66, "RPBE": 1.55, "optB86b-vdW": 1.54}}, "agreement": "r²SCAN, PBEsol, RPBE and optB86b-vdW put its value against pure Si from 1.54 to 1.66 eV, a spread of 7% of r²SCAN's value.", "in r²SCAN": {"guest's nearest atoms' distances, Å": {"Ti": [2.64, 2.64, 2.68, 2.68, 2.68, 2.68, 2.77, 2.81, 2.81], "Si": [2.99, 2.99]}, "guest's moment, μB": 0.0, "relaxation volume, Å³": 5.9, "those distances in the perfect crystal, Å": {"Ti": [2.56, 2.56, 2.63, 2.63, 2.63, 2.63, 2.66, 2.77, 2.77], "Si": [3.02, 3.02]}, "guest's distance from the site, Å": 0.01, "largest move of a host atom, Å": 0.12, "strain energy of the fixed cell, eV": 0.01, "atoms around the guest (x y z from it, Å)": "Ti -0.40 -2.61 0.00; Ti 2.46 -0.96 0.00; Ti -2.31 -0.39 1.30; Ti 1.49 1.81 -1.30; Ti 1.49 1.80 1.30; Ti -2.31 -0.39 -1.30; Ti -1.39 2.40 0.00; Ti 0.53 -0.92 -2.59; Ti 0.53 -0.92 2.60; Si -0.80 1.39 -2.52; Si -0.80 1.39 2.52"}}, "added, as an interstitial": {"solution energy, eV": {"r²SCAN": 1.35, "PBEsol": 1.14, "RPBE": 1.23, "optB86b-vdW": 1.09}, "agreement": "r²SCAN, PBEsol, RPBE and optB86b-vdW put it from 1.09 to 1.35 eV, a spread of 19% of r²SCAN's value.", "in r²SCAN": {"form": "The guest is on a site of Si, 0.08 Å from its centre. An atom of Si (3.0 Å from the guest) lies off the sites, 2.41 Å from an atom of Ti.", "guest's nearest atoms' distances, Å": {"Ti": [2.68, 2.68, 2.7, 2.7, 2.71, 2.71, 2.75, 2.87, 2.87], "Si": [2.96, 3.02, 3.11]}, "guest's moment, μB": 0.0, "relaxation volume, Å³": 18.6, "atoms around the guest (x y z from it, Å)": "Ti 1.98 1.80 0.21; Ti 1.98 -1.80 0.21; Ti -0.89 -2.22 -1.24; Ti -0.89 2.22 -1.24; Ti -0.85 2.18 1.37; Ti -0.85 -2.18 1.37; Ti -2.75 0.00 0.08; Ti 1.02 0.00 2.68; Ti 0.91 0.00 -2.72; Si -1.68 0.00 -2.45; Si 2.78 0.00 -1.18; Si -1.65 0.00 2.64", "strain energy of the fixed cell, eV": 0.07}}}, "compared": {"Ti-rich": {"lowest of these sites": {"r²SCAN": "Si site", "PBEsol": "Si site", "RPBE": "Si site", "optB86b-vdW": "Si site"}, "each route's highest saddle over the guest on its lowest site, eV": {"as an interstitial": {"r²SCAN": 2.43, "PBEsol": 2.33, "RPBE": 2.24, "optB86b-vdW": 2.21}, "by Ti vacancies": {"r²SCAN": 7.35, "PBEsol": 7.27, "RPBE": 6.62, "optB86b-vdW": 6.98}}, "lowest of these routes": {"r²SCAN": "as an interstitial", "PBEsol": "as an interstitial", "RPBE": "as an interstitial", "optB86b-vdW": "as an interstitial"}}, "Si-rich": {"lowest of these sites": {"r²SCAN": "Ti site", "PBEsol": "Ti site", "RPBE": "Ti site", "optB86b-vdW": "Ti site"}, "each route's highest saddle over the guest on its lowest site, eV": {"as an interstitial": {"r²SCAN": 1.7, "PBEsol": 1.88, "RPBE": 1.72, "optB86b-vdW": 1.69}, "by Ti vacancies": {"r²SCAN": 4.02, "PBEsol": 4.13, "RPBE": 3.7, "optB86b-vdW": 3.98}}, "lowest of these routes": {"r²SCAN": "as an interstitial", "PBEsol": "as an interstitial", "RPBE": "as an interstitial", "optB86b-vdW": "as an interstitial"}}}, "run_times": ["r²SCAN relaxation of the perfect supercell, in our DFT code (144 atoms): 132 s on 16 vCPUs (AMD EPYC).", "r²SCAN single points at the full cutoff, on the fine mesh with a search for lower electronic states, and on the coarse mesh, in our DFT code, 10 runs (144 to 145 atoms): 1,140 to 2,435 s each on 32 vCPUs (AMD EPYC, Intel Xeon).", "single points in PBEsol, RPBE, optB86b-vdW, in our DFT code, 4 runs (144 to 145 atoms): 262 to 3,690 s each on 8 vCPUs (AMD EPYC, Intel Xeon).", "relaxations of a reference crystal or molecule in each functional, in our DFT code, 8 runs (2 to 16 atoms): 6 to 35 s each on 8 vCPUs (AMD EPYC).", "a search for single sites' forms with the learned potential PET-OMat-S 1.0, which only proposes structures, 2 runs (144 atoms): 86 to 213 s each on 4 vCPUs (AMD EPYC).", "r²SCAN relaxations of one site, in our DFT code, 2 runs (144 atoms): 206 to 418 s each on 8 vCPUs (AMD EPYC).", "a search for forms and paths with the learned potential PET-OMat-S 1.0, which only proposes structures (145 atoms): 1,263 s on 8 vCPUs (AMD EPYC).", "a stretch of the search for the lowest path, which is many r²SCAN relaxations and elastic bands, in our DFT code, 6 runs (145 atoms): 1,183 to 3,943 s each on 16 vCPUs (AMD EPYC)."]}